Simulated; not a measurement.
{"formula": "Rb4Pu3HfSe8", "space_group": "R-3m", "property": "magnetic ground state among collinear orders", "method": {"name": "r²SCAN+rVV10", "program": "dft", "known_error": "On compounds of Ce, Yb and the actinides in our tests, it told rightly whether a magnet has a net moment or is an antiferromagnet in 29 of 41, and gave moments to 30 of 43 that have no magnetic order."}, "notes": ["The moments are spins alone, and a site's is that within a sphere whose radius is about 0.4 of its atom's shortest bond.", "A label such as Se1 counts that element's sites, in the structure's order.", "The values with spin–orbit coupling rest on a further run, with no atom moved and the spins started along c. All the others leave it out. A small change in an actinide's spin doesn't show that the coupling matters little.", "The polarisation is averaged over about 0.1 eV.", "A partly filled 5f shell has several states in r²SCAN, and a calculation can end in one that is up to 0.1 eV per atom above the lowest, with another gap and another ranking of the magnetic orders. In our tests, r²SCAN's volumes for metals with moments on plutonium ran from 6% too small to 10% too large.", "The moments on plutonium are the spins alone, without the orbital moment, which opposes the spin and is usually as large or larger. The real moments on plutonium, and their order, may be quite different, and in many such metals they vanish. With five 5f electrons plutonium's real moment is about 1 μB at most, and with six it is zero, so a larger spin here doesn't mean a larger real moment.", "r²SCAN+rVV10 can give a metal moments that are too large, or that the real one lacks, and can choose the wrong order."], "caution": "Some of these results are doubtful; see the notes after them.", "structure": {"cell": {"a": 8.476, "c": 23.579}, "sites": [["Rb", "3a", 0, 0, 0], ["Rb", "9e", 0.5, 0, 0], ["Pu", "9d", 0.5, 0, 0.5], ["Hf", "3b", 0, 0, 0.5], ["Se", "6c", 0, 0, 0.235], ["Se", "18h", 0.1543, 0.8457, 0.5646]], "relaxed_in": "r²SCAN+rVV10", "starting_structure": "a calculated one from the Alexandria database"}, "values": {"magnetic_order": "ferromagnetic", "kind_of_order_is_decided_in_this_method": false, "net_moment_μB_per_formula_unit": 16.0, "magnetisation_T": 0.38, "site_moments_μB": {"Pu": 5.01, "Hf": 0.09, "Se1": -0.07, "Se2": -0.04}, "spin_polarisation_at_fermi_level_percent": 100, "whole_band_gap_of_the_insulating_spin_eV": 2.4, "with_spin_orbit": {"sizes_of_spin_moments_μB": {"Pu": 4.8}, "net_spin_moment_μB_per_formula_unit": 15.54}, "without_it_on_the_same_k_points": {"sizes_of_spin_moments_μB": {"Pu": 5.01}, "net_spin_moment_μB_per_formula_unit": 16.0}, "list_of_orders": [{"order": "parallel spins", "energy_meV_per_magnetic_atom": 0}, {"order": "spins opposed in none of the Pu–Pu pairs at 4.24 Å and all at 8.23 Å", "energy_meV_per_magnetic_atom": 1.2}, {"order": "spins opposed in 1/3 of the Pu–Pu pairs at 4.24 Å and 1/3 at 8.23 Å", "energy_meV_per_magnetic_atom": 17.8}, {"order": "spins opposed in 1/3 of the Pu–Pu pairs at 4.24 Å and 1/6 at 8.23 Å", "energy_meV_per_magnetic_atom": 18.5}]}, "ground_state": {"method": "r²SCAN+rVV10", "program": "dft", "energy_above_hull_meV_per_atom": 10}, "notes_on_the_results": {"notes": ["By their coarse meshes of k-points, the list's energies can be several meV off.", "The magnetic order is undecided, since the lowest states are too close to rank with confidence. One of them has opposed spins and no net moment, and the values are for another.", "This is the lowest state found from six collinear starts. The list's distances and energies, per Pu, are from rougher runs with fewer k-points, on the structure relaxed from parallel spins. With the full k-points, and relaxed only where that promised a gain, the best other state lies 1.1 meV per Pu higher. The list leaves out further states, from +40 up.", "The ground state's Fermi level lies about 0.2 eV above a gap of about 0.3 eV, with 1 electron between them for every 16 atoms. It is a half-metal, with its gap in the minority spin. DFT can miss strong correlation in the 5f bands of plutonium, so the real states at the Fermi level may be quite different.", "Spin–orbit coupling takes the ground state's density of states at the Fermi level from 0.52 to 0.85 per eV per atom. So large a change may come from a sharp peak, and is then unreliable."]}}